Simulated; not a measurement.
{"formula": "Sm3TaO7", "space_group": "C222_1", "property": "piezoelectric response", "method": {"name": "r²SCAN, from the Berry phases and stresses of strained cells, the Born charges and the vibrations at Γ, at 0 K", "program": "our DFT code", "known_error": "In our tests of r²SCAN on three crystals like wurtzite, d₃₃ was 2 to 20% from the measured one, and a soft crystal's coefficients, or those whose electrons' and atoms' parts largely cancel, can be much further off; none of those tests used our PAW files with 4f in the core."}, "notes": ["The coefficients are the independent ones of one domain, in Voigt's notation, with x along a and y in the plane of a and b. e is for a held strain, and d for a free crystal. Both change sign in the inverted crystal.", "The values leave out spin–orbit coupling.", "The remaining notes are on the crystal's structure and ground state.", "Sm is calculated as trivalent, with its 4f electrons held in the core, so their moment and levels are left out. Its PAW file is pslibrary's, regenerated with an added f projector that was set by agreement with VASP.", "Sm's empty 4f level may really lie below the conduction band, and narrow the gap.", "The gap in r²SCAN is usually too narrow, unless a real 4f level lies inside it.", "With spin–orbit coupling a gap in r²SCAN is usually too narrow, so it needn't be nearer the real one than the gap without.", "The ground state's values with spin–orbit coupling are our DFT code's without it, plus the changes that VASP finds in r²SCAN, since our DFT code can't add it with our PAW files that hold 4f electrons in the core."], "caution": "The crystal's structure or ground state is in some doubt; see the notes after the results.", "structure": {"cell": {"a": 7.666, "b": 10.71, "c": 7.57}, "sites": [["Sm", "4a", 0.0338, 0, 0], ["Sm", "8c", 0.2325, 0.2687, 0.7588], ["Ta", "4a", 0.5016, 0, 0], ["O", "4b", 0, 0.1294, 0.25], ["O", "4b", 0, 0.5619, 0.25], ["O", "4b", 0, 0.8624, 0.25], ["O", "8c", 0.1758, 0.3733, 0.0412], ["O", "8c", 0.2013, 0.3787, 0.477]], "relaxed_in": "r²SCAN", "starting_structure": "a measured one from the Crystallography Open Database"}, "values": {"largest_longitudinal_e_C_per_m2": 0.14, "largest_longitudinal_d_pC_per_N": 0.8, "largest_shear_d_pC_per_N": 3.1, "size_of_hydrostatic_d_pC_per_N": 0.0, "largest_longitudinal_g_mV_m_per_N": 3.9, "largest_thickness_coupling_k2_percent": 0.0, "largest_shear_thickness_coupling_k2_percent": 0.2, "largest_clamped_film_e31f_C_per_m2": 0.24, "largest_harvesting_figure_GPa": 0.27, "e_C_per_m2": {"e14": -0.17, "e25": 0.05, "e36": -0.24}, "d_pC_per_N": {"d14": -1.6, "d25": 0.5, "d36": -3.1}, "elastic_constants_GPa": {"C11": 173, "C12": 83.1, "C13": 104, "C22": 278, "C23": 117, "C33": 312, "C44": 106, "C55": 87.2, "C66": 76.1}}, "ground_state": {"method": "r²SCAN", "program": "our DFT code", "energy_above_hull_meV_per_atom": 0, "magnetic_order_without_4f_moments": "none"}, "notes_on_the_results": {"notes": ["The longitudinal e is largest in size along (x, y, z) = (0.58, 0.58, 0.58), at −0.14 C/m². Of that, +0.06 comes from the electrons with the atoms held, and −0.20 from the atoms' shifts, to which the vibration at 283 cm⁻¹ (96% O, by kinetic energy) gives −0.10.", "A plate's most nearly longitudinal thickness vibration has a coupling k² of under 0.1%, however the plate is cut. A shear thickness vibration's k² is up to 0.2%, with the normal along (x, y, z) = (0.74, 0.00, 0.68). Its motion is along (x, y, z) = (0.00, 1.00, 0.00), with an e of 0.20 C/m² in size and a stiffness at zero field of 89.7 GPa. The static permittivity along that normal is 23.4.", "In a film that its substrate holds in the plane, the transverse coefficient e₃₁,f, which is the charge on its faces for a stretch in the plane, is up to 0.24 C/m² in size, with the film's normal along c. With that normal, e₃₁,f is −0.24 C/m² for a stretch along (x, y, z) = (0.71, 0.71, 0.00), against +0.24 for one across that. Of the −0.24, +0.02 comes from the electrons with the atoms held, and −0.26 from the atoms' shifts, which follow the vibration at 283 cm⁻¹ (96% O, by kinetic energy). The harvesting figure e₃₁,f²/ε is up to 0.27 GPa, with the normal along c, where the film's relative permittivity is 23.6.", "In size, the largest longitudinal d is 0.8 pC/N, along (x, y, z) = (0.58, 0.58, 0.58). The largest voltage coefficient g of a plate with electrodes on its faces, which is d over the free crystal's permittivity, both along its normal, is 3.9 mV m/N, along (x, y, z) = (0.58, 0.58, 0.57). The largest shear coefficient of any cut is 3.1 pC/N in size, with the field along c, and the shear in the plane normal to the field. The crystal isn't polar, so an equal pressure on all sides gives no polarisation.", "The remaining notes are on the crystal's structure and ground state.", "The ground state's band edges weren't searched for again with spin–orbit coupling, so its gap with that may be too wide."]}, "run_times": {"this_property": ["Our DFT code, r²SCAN DFPT Γ-point phonons, permittivity and Born charges with their ground state (22 atoms, 36 k-points, 144-point k-mesh for the field's response in a reduced basis): 12 min on 16 vCPUs (AMD EPYC).", "Our DFT code, r²SCAN single point with Berry-phase polarisation, 7 runs (22 atoms, 4×4×4 k-mesh): 30 to 44 s each on 4 vCPUs (AMD EPYC), summing to 4.1 min.", "Together these used 3.4 vCPU-hours."]}}